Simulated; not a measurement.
{"formula": "Y3Ir8Zn", "space_group": "R3m", "property": "electric field gradients and quadrupole couplings", "method": {"name": "r²SCAN", "program": "dft", "known_error": "These runs use's own PAW data, which differ from the ground state's."}, "notes": ["The gradients are for atoms at rest. Vzz is the tensor's principal value of largest size. A coupling is the size of eQVzz/h, for the isotope's tabulated quadrupole moment Q (Stone, IAEA, INDC(NDS)-0833, 2021). A site's number counts its element's sites in the structure's order.", "Spin–orbit coupling is left out, which can move the gradients at and beside Ir. In our tests it moved some heavy elements' by next to nothing, and Bi's in Bi₂Se₃ by over half."], "caution": "Some of these results are doubtful; see the notes after them.", "structure": {"cell": {"a": 5.294, "c": 25.846}, "sites": [["Y", "3a", 0, 0, 0], ["Y", "3a", 0, 0, 0.1287], ["Y", "3a", 0, 0, 0.5119], ["Ir", "3a", 0, 0, 0.3152], ["Ir", "3a", 0, 0, 0.8157], ["Ir", "9b", 0.1664, 0.8336, 0.3989], ["Ir", "9b", 0.1665, 0.8335, 0.9002], ["Zn", "3a", 0, 0, 0.6399]], "relaxed_in": "r²SCAN", "starting_structure": "a calculated one from the Alexandria database"}, "values": {"sites": {"Y1": {"Vzz_1e21_V_per_m2": 0.28, "asymmetry": 0.0}, "Y2": {"Vzz_1e21_V_per_m2": -0.05, "asymmetry": 0.0}, "Y3": {"Vzz_1e21_V_per_m2": 2.96, "asymmetry": 0.0}, "Ir1": {"Vzz_1e21_V_per_m2": -20.3, "asymmetry": 0.0, "Vzz_axis": "along c", "isotope": "191Ir", "quadrupole_coupling_size_MHz": 400, "highest_NQR_line_MHz": 200}, "Ir2": {"Vzz_1e21_V_per_m2": -20.7, "asymmetry": 0.0, "Vzz_axis": "along c", "isotope": "191Ir", "quadrupole_coupling_size_MHz": 409, "highest_NQR_line_MHz": 205}, "Ir3": {"Vzz_1e21_V_per_m2": -23.8, "asymmetry": 0.06, "Vzz_axis": "at 35° to its shortest bond (to Ir)", "isotope": "191Ir", "quadrupole_coupling_size_MHz": 469, "highest_NQR_line_MHz": 235}, "Ir4": {"Vzz_1e21_V_per_m2": -22.1, "asymmetry": 0.09, "Vzz_axis": "at 36° to its shortest bond (to Ir)", "isotope": "191Ir", "quadrupole_coupling_size_MHz": 436, "highest_NQR_line_MHz": 218}, "Zn": {"Vzz_1e21_V_per_m2": -1.9, "asymmetry": 0.0, "isotope": "67Zn", "quadrupole_coupling_size_MHz": 5.61, "highest_NQR_line_MHz": 1.68}}}, "ground_state": {"method": "r²SCAN", "program": "dft", "energy_above_hull_meV_per_atom": 69, "magnetic_order": "none"}, "notes_on_the_results": {"notes": ["By Löwdin's projections in the DFT code, Ir2's d orbitals hold 7.98 electrons, and dxy + dx²−y² − (dxz + dyz)/2 − dz² is +0.31, with z along the axis of Vzz; Ir3's d orbitals hold 8.02 electrons, and dxy + dx²−y² − (dxz + dyz)/2 − dz² is +0.27, with z along the axis of Vzz; Ir4's d orbitals hold 8.00 electrons, and dxy + dx²−y² − (dxz + dyz)/2 − dz² is +0.31, with z along the axis of Vzz. These counts move charge from anions to cations, so they compare only between sites with like neighbours, and to about 0.03 electron. A positive imbalance makes Vzz more positive, but uneven p orbitals, which aren't counted, often outweigh it.", "The gradient at Ir1, Ir2, Ir3 and Ir4 is less sure than the known error says.", "At Y1, Y2, Y3 and Zn, a coarser mesh of k-points may change the gradient by up to a quarter, or by 0.04 × 10²¹ V/m² where it is small."]}, "run_times": {"this_property": ["r²SCAN single point with electric field gradients (12 atoms, 864 k-points): 1.8 min on 4 vCPUs (Intel Xeon).", "r²SCAN single point with electric field gradients on a coarser k-mesh as a check (12 atoms, 500 k-points): 2.0 min on 4 vCPUs (Intel Xeon).", "r²SCAN single point (12 atoms, 500 k-points): 56 s on 4 vCPUs (AMD EPYC).", "Together these used 19 vCPU-minutes."]}}